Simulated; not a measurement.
{"formula": "KSrTaSe4", "space_group": "P2_1/m", "property": "electric field gradients and quadrupole couplings", "method": {"name": "r²SCAN+rVV10", "program": "dft", "known_error": "In our tests on 74 crystals, 83 quadrupole couplings of various elements lay typically 10% from the measured ones, and within 25% four times in five, though small ones can be far off."}, "notes": ["The gradients are for atoms at rest. Vzz is the tensor's principal value of largest size. A coupling is the size of eQVzz/h, for the isotope's tabulated quadrupole moment Q (Stone, IAEA, INDC(NDS)-0833, 2021). A site's number counts its element's sites in the structure's order.", "Spin–orbit coupling is left out, which can move the gradients at and beside Ta. In our tests it moved some heavy elements' by next to nothing, and Bi's in Bi₂Se₃ by over half.", "The remaining notes are on the crystal's structure and ground state.", "The gap in r²SCAN+rVV10 is typically 20 to 30% too narrow, by our tests."], "caution": "Some of these results are doubtful; see the notes after them.", "structure": {"cell": {"a": 7.147, "b": 7.132, "c": 8.957, "beta": 107.76}, "sites": [["K", "2e", 0.2288, 0.25, 0.4326], ["Sr", "2e", 0.271, 0.25, 0.9487], ["Ta", "2e", 0.7132, 0.25, 0.8068], ["Se", "2e", 0.9033, 0.25, 0.077], ["Se", "2e", 0.9153, 0.25, 0.6382], ["Se", "4f", 0.4917, 0.5106, 0.757]], "relaxed_in": "r²SCAN+rVV10", "starting_structure": "a calculated one from the Alexandria database"}, "values": {"sites": {"K": {"Vzz_1e21_V_per_m2": -0.41, "asymmetry": 0.25, "Vzz_axis": "at 30° to its shortest bond (to Se)", "isotope": "39K", "quadrupole_coupling_size_MHz": 0.591, "highest_NQR_line_MHz": 0.299}, "Sr": {"Vzz_1e21_V_per_m2": 3.75, "asymmetry": 0.49, "isotope": "87Sr", "quadrupole_coupling_size_MHz": 27.7, "highest_NQR_line_MHz": 4.52}, "Ta": {"Vzz_1e21_V_per_m2": -8.56, "asymmetry": 0.87, "isotope": "181Ta", "quadrupole_coupling_size_MHz": 656, "highest_NQR_line_MHz": 129}, "Se1": {"Vzz_1e21_V_per_m2": -2.64, "asymmetry": 0.75}, "Se2": {"Vzz_1e21_V_per_m2": -2.19, "asymmetry": 0.61}, "Se3": {"Vzz_1e21_V_per_m2": -1.77, "asymmetry": 0.85}}}, "ground_state": {"method": "r²SCAN+rVV10", "program": "dft", "energy_above_hull_meV_per_atom": 0, "magnetic_order": "none"}, "notes_on_the_results": {"notes": ["Where the asymmetry is near 1, Vzz's sign and axis say little."]}, "run_times": {"this_property": ["r²SCAN+rVV10 single point with electric field gradients (14 atoms, 96 k-points): 7 s on 16 vCPUs (AMD EPYC)."]}}